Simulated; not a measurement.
{"formula": "Hf3Ga3Al", "space_group": "Cmcm", "property": "Bader charges", "method": {"name": "r²SCAN, with Bader's analysis of the density", "program": "our DFT code", "known_error": "In our tests on over 100 crystals, our DFT code's and VASP's mean charges of an element differed by 0.01 e in the median, and by about 0.3 e at most, in perchlorates, where our DFT code's match a calculation with all the electrons."}, "notes": ["Sites are numbered by element in the order of the structure's list, and are given only where an element's atoms differ by 0.05 e or more.", "A Bader charge is not an oxidation state: in a salt it's usually smaller, and in an alloy it also counts how the atoms share the space.", "Our own script averages the atoms' charges, and gives any maximum of the density on a bond between two like atoms of a non-metal or metalloid to those atoms.", "Electrons between the atoms, as in an electride, count as an atom's unless the density has a maximum there.", "The values leave out spin–orbit coupling."], "structure": {"cell": {"a": 3.889, "b": 9.935, "c": 13}, "sites": [["Hf", "4c", 0, 0.0152, 0.25], ["Hf", "8f", 0, 0.299, 0.1001], ["Ga", "4c", 0, 0.7447, 0.25], ["Ga", "8f", 0, 0.4101, 0.6038], ["Al", "4a", 0, 0, 0]], "relaxed_in": "r²SCAN", "starting_structure": "a calculated one from the Alexandria database"}, "values": {"mean_charges_e": {"Hf": 1.33, "Ga": -1.64, "Al": 0.92}, "charges_of_unlike_sites_e": {"Ga1": -1.21, "Ga2": -1.85}, "mean_basin_volumes_Å3": {"Hf": 16.2, "Ga": 21.7, "Al": 11.9}}, "ground_state": {"method": "r²SCAN", "program": "our DFT code", "energy_above_hull_meV_per_atom": 22, "magnetic_order": "none"}, "run_times": {"this_property": ["Our DFT code, r²SCAN single point with Bader charges (14 atoms, 450 k-points): 51 s on 16 vCPUs (Intel Xeon)."]}}